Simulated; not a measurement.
{"formula": "V4AlSn", "space_group": "Cmmm", "property": "Mössbauer parameters", "of": {"nucleus": "119Sn"}, "method": {"name": "r²SCAN", "program": "dft", "known_error": "In our tests its isomer shifts missed 27 measured ones by 0.12 mm/s on average, and its splittings were typically a quarter off, and too large for tin(II)."}, "notes": ["The parameters are for atoms at rest. Velocities are for the γ ray of 23.87 keV. The splitting has the sign of eQVzz, for the excited level's tabulated quadrupole moment Q of −132 mb (Stone, IAEA, INDC(NDS)-0833, 2021).", "The hyperfine field rests on the calculated magnetic order, leaves out its orbital and dipolar parts, and isn't given as a value. At Sb in Pd₂MnSb it was 15% too large (Phys. Rev. C 13, OSTI 7362589).", "The isomer shift is against CaSnO₃ or SnO₂, from the density at the nucleus by a straight line that is fitted to the measured shifts of 27 sites. How well it ranks similar crystals hasn't been tested.", "Spin–orbit coupling is left out, which can move the gradients at and beside Sn. In our tests it moved some heavy elements' by next to nothing, and Bi's in Bi₂Se₃ by over half.", "The gradients are those of the magnetic state, whose order, uneven filling of the orbitals or slight distortion can give a site a gradient or an asymmetry that the structure's symmetry forbids.", "The remaining notes are on the crystal's structure and ground state.", "r²SCAN can give a metal moments that are too large, or that the real one lacks, and can choose the wrong order."], "structure": {"cell": {"a": 4.575, "b": 8.813, "c": 4.556}, "sites": [["V", "4i", 0, 0.3157, 0], ["V", "4j", 0, 0.178, 0.5], ["Al", "2a", 0, 0, 0], ["Sn", "2c", 0.5, 0, 0.5]], "relaxed_in": "r²SCAN", "starting_structure": "a calculated one from the Alexandria database"}, "values": {"sites": {"Sn": {"isomer_shift_mm_per_s": 1.53, "quadrupole_splitting_mm_per_s": 0.85, "Vzz_1e21_V_per_m2": -10.1, "asymmetry": 0.26, "Vzz_axis": "along b (towards a neighbouring V)", "contact_hyperfine_field_T": null}}}, "ground_state": {"method": "r²SCAN", "program": "dft", "energy_above_hull_meV_per_atom": 38, "magnetic_order": "antiferromagnetic"}, "notes_on_the_results": {"notes": ["At Sn the calculation gives a contact hyperfine field of zero.", "By Löwdin's projections, Sn's valence shell holds 1.31 s and 3.14 p electrons, of which the p orbital along the axis of Vzz holds 1.12 electrons, and the two across it 1.01 each on average. These counts move charge from anions to cations, so they compare only between sites with like neighbours, and to about 0.03 electron. In our tests an imbalance of under 0.2 electron followed the gradient poorly. In a few test crystals an s electron was worth about +3.6 mm/s of shift, and a p electron −0.4."]}, "run_times": {"this_property": ["r²SCAN single point with electric field gradients, 2 runs (6 atoms, spin-polarised): 61 s (2,000 k-points) and 2.2 min (4,320 k-points) on 16 vCPUs (AMD EPYC).", "r²SCAN single point (6 atoms, 972 k-points, spin-polarised): 2.3 min on 4 vCPUs (AMD EPYC).", "Together these used 61 vCPU-minutes."]}}